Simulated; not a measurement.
{"formula": "YPt3", "space_group": "Pm-3m", "property": "a structure, formation energy and energy above competing phases from up to four learned potentials", "method": {"name": "a look by learned potentials, starting from the crystal as relaxed in r²SCAN", "program": "UPET 0.3.1; MACE 0.3.16; ASE 3.30", "run_in": "the learned potential PET-MAD", "as_run": ["Learned potentials relaxed the crystal again, with its symmetry kept, so the structure and all values here come from their relaxations and not from DFT's. They give no moments and no gap. This is PET-MAD's structure."], "in_general": "Up to four learned potentials, and not DFT, relax the crystal, its elements and its likeliest competing phases: PET-MAD 1.6 and PET-OMATPES, which learned r²SCAN, and PET-OMat and MACE-MPA-0, which learned PBE. The first that suits it gives the values. None has dispersion or tells magnetic orders apart. For nine in ten dense, nonmagnetic crystals, volume was within 1% of r²SCAN's, and energy above competing phases within 25 meV per atom. ASE relaxes each structure, and our own scripts compare their energies. A gas is taken as a solid, with a fixed correction to r²SCAN's gas in the potentials that learned that functional."}, "notes": ["potential | learned from | space group | volume (Å³ per atom) | formation energy (eV per atom) | height above the lowest mixture (meV per atom)", "Fixed settings of the potentials' relaxations of a crystal and its competing phases, unless a run says otherwise: BFGS moves the atoms and the cell together, in steps of up to 0.15 Å, until the forces are under 0.003 eV/Å or ten energies in a row lie within 0.04 meV per atom. It stops after 300 steps, or fewer in a cell of over 20 atoms, and has then settled only if its energy moved by under 2 meV per atom in the last fifth of those steps."], "structure": {"cell": {"a": 4.096}, "sites": [["Y", "1a", 0, 0, 0], ["Pt", "3c", 0, 0.5, 0.5]], "relaxed_in": "r²SCAN", "starting_structure": "a measured one from the Crystallography Open Database"}, "values": {"volume_in_a_learned_potential_at_its_own_relaxed_structure_in_Å³_per_atom": 17.31, "formation_energy_in_a_learned_potential_at_its_own_relaxed_structures_in_eV_per_atom": -1.072, "energy_above_competing_phases_in_a_learned_potential_at_its_own_relaxed_structures_in_meV_per_atom": -73}, "notes_on_the_results": {"notes": ["Learned potentials relaxed the crystal again, with its symmetry kept, so the structure and all values here come from their relaxations and not from DFT's. They give no moments and no gap. This is PET-MAD's structure.", "Relaxed YPt₃: space group Pm-3m, 4 atoms in the primitive cell, 17.31 Å³ per atom, 16.16 g/cm³", "{\"group\": \"Pm-3m\", \"cell\": {\"a\": 4.107}, \"sites\": [[\"Y\", \"1a\", 0, 0, 0], [\"Pt\", \"3c\", 0, 0.5, 0.5]]}", "Neighbours: Y has 12 Pt at 2.90 Å [cuboctahedron]. Pt has 4 Y at 2.90 Å and 8 Pt at 2.90 Å [cuboctahedron].", "PET-MAD | r²SCAN | Pm-3m | 17.31 | −1.072 | −73", "PET-OMATPES | r²SCAN | Pm-3m | 17.22 | −1.072 | −63", "PET-OMat | PBE | Pm-3m | 17.48 | −1.007 | −69", "MACE-MPA-0 | PBE | Pm-3m | 17.77 | −0.993 | −66", "Each potential's energies are on its own scale. It relaxed the elements too, and the listed phases that were likeliest to compete: 5 compounds of other formulas. In PET-MAD the energy above these competing phases is −73 meV per atom, which is the height above the mixture.", "In each potential, the lowest mixture is 62% YPt₄ (structure by analogy, space group C2/m) and 38% YPt₂ (from our own calculations, space group Cmcm), by atoms.", "Relaxing the crystal took 2 steps in PET-MAD, 2 steps in PET-OMATPES (from PET-MAD's result), 2 steps in PET-OMat and 3 steps in MACE-MPA-0."]}, "run_times": {"this_calculation": ["The learned potentials MACE-MPA-0, PET-MAD, PET-OMat and PET-OMATPES, relaxation in each, 10 runs: from 17 s (4 atoms) to 43 s (36 atoms) on 4 vCPUs (AMD EPYC), summing to 5.2 min."]}}